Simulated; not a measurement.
{"formula": "CePt2", "space_group": "Fd-3m", "property": "a calculation that gave no result", "of": {"calculation": "magnetocrystalline anisotropy", "settings": {"functional": "r2SCAN", "self-consistent": false}}, "method": {"name": "magnetocrystalline anisotropy, for the crystal as relaxed in r²SCAN", "program": "dft"}, "notes": ["The remaining notes are on the crystal's structure and ground state.", "r²SCAN leaves the 4f electron of trivalent Ce at the Fermi level, which can make an insulator a metal. A partly filled 4f shell has several states in r²SCAN, and a calculation can end in one that is up to 0.1 eV per atom above the lowest.", "r²SCAN can give a metal moments that are too large, or that the real one lacks, and can choose the wrong order."], "caution": "The crystal's structure or ground state is in some doubt; see the notes after the results.", "structure": {"origin_choice": 2, "cell": {"a": 7.761}, "sites": [["Ce", "8a", 0.125, 0.125, 0.125], ["Pt", "16d", 0.5, 0.5, 0.5]], "relaxed_in": "r²SCAN", "starting_structure": "a calculated one from the Materials Project"}, "ground_state": {"method": "r²SCAN", "program": "dft", "energy_above_hull_meV_per_atom": 0, "magnetic_order": "ferromagnetic"}, "notes_on_the_results": {"notes": ["No orbital moments are given, since the spins' response to spin–orbit coupling could not be solved. By its cubic symmetry the crystal has no anisotropy of second order.", "The remaining notes are on the crystal's structure and ground state.", "Spin–orbit coupling takes the ground state's density of states at the Fermi level from 0.45 to 0.65 per eV per atom. So large a change may come from a sharp peak, and is then unreliable."]}, "run_times": {"this_calculation": ["r²SCAN single point with force-theorem magnetic anisotropy, stopped by an error (6 atoms, 7×7×7 k-mesh, spin-polarised): 20 s on 16 vCPUs (AMD EPYC)."]}}